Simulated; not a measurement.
{"formula": "Ti6MoFe5", "space_group": "Cmmm", "property": "electric field gradients and quadrupole couplings", "method": {"name": "r²SCAN", "program": "dft", "known_error": "In our tests on 74 crystals, none a known magnet or with a U, 83 quadrupole couplings lay typically 10% from the measured ones, but small ones can be far off, and in four salts with nearly degenerate d orbitals Fe's Mössbauer splittings were mostly 1.6 to 3 times too large."}, "notes": ["The gradients are those of the magnetic state, whose order, uneven filling of the orbitals or slight distortion can give a site a gradient or an asymmetry that the structure's symmetry forbids.", "The remaining notes are on the crystal's structure and ground state.", "r²SCAN puts the magnetic metals Cr, Fe and Co too low in energy beside many of their compounds, so one that has been made can seem unstable, most of all where that element is among its competing phases.", "r²SCAN can give a metal moments that are too large, or that the real one lacks, and can choose the wrong order."], "caution": "Some of these results are doubtful; see the notes after them.", "values": {"sites": null}, "structure": {"cell": {"a": 4.263, "b": 12.801, "c": 6.066}, "sites": [["Ti", "4k", 0, 0, 0.2544], ["Ti", "8n", 0, 0.331, 0.2523], ["Mo", "2b", 0.5, 0, 0], ["Fe", "2c", 0.5, 0, 0.5], ["Fe", "4i", 0, 0.1687, 0], ["Fe", "4j", 0, 0.1669, 0.5]], "relaxed_in": "r²SCAN", "starting_structure": "a calculated one from the Alexandria database"}, "ground_state": {"method": "r²SCAN", "program": "dft", "energy_above_hull_meV_per_atom": 50, "magnetic_order": "ferrimagnetic"}, "notes_on_the_results": {"notes": ["The gradients are for atoms at rest. Vzz is the tensor's principal value of largest size, in 10²¹ V/m², and η its asymmetry. C_Q is the size of eQVzz/h, for ⁴⁹Ti, which has spin 7/2 and Q = +247 mb (Stone, IAEA, INDC(NDS)-0833, 2021). A site's number counts its element's sites in the structure's order. None is given as a value, since a gradient at Ti didn't settle.", "The gradient at Ti1 didn't settle, since its Vzz of about −0.19 changes by 0.09 on a coarser mesh of k-points.", "The gradient at Ti2 didn't settle, since its Vzz of about +0.13 changes by 0.06 on a coarser mesh of k-points.", "Vzz at other sites: Mo −1.07 (with η = 0.95, so of unsure sign), Fe1 −2.44, Fe2 +1.10, Fe3 +0.13. Vzz at Fe3 is unsure, since it changes much with the k-points.", "At another element's site that isn't called unsure, a coarser mesh of k-points may change the gradient by up to a quarter, or by 0.04 × 10²¹ V/m² where it is small."]}, "run_times": {"this_property": ["r²SCAN single point with electric field gradients, 2 runs (12 atoms, spin-polarised): 89 s (540 k-points) and 7.8 min (1,050 k-points) on 16 vCPUs (Intel Xeon).", "r²SCAN single point with electric field gradients (12 atoms, 1,050 k-points, spin-polarised): 9.3 min on 32 vCPUs (Intel Xeon).", "Together these used 7.4 vCPU-hours."]}}